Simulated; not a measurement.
{"formula": "Li3Cr2PaSe6", "space_group": "C2/m", "property": "orbital make-up of the electronic states", "method": {"name": "r²SCAN, with Löwdin's projections of the states", "program": "our DFT code", "known_error": "In our tests on 61 crystals, our DFT code and VASP agreed within 0.05 eV on a centre and 1 point on a share nine times in ten, but another choice of orbitals often changes a share by 10 to 60% of itself, and typically moves a centre by 0.1 eV, or by 0.3 for an early metal's d and 0.7 for a metal's p."}, "notes": ["Our DFT code projects the states on free atoms' orbitals, made orthogonal by Löwdin's method, and our own script averages over energy, so counts and shares are approximate.", "A shell's centre is the mean energy of the middle 80% of its filled states, over all its element's atoms, and its marks are the means around their 10% and 90% points. Its count includes its share of the bonds, so a formally empty shell has one too.", "Energies are from the Fermi level, and states are counted down to −12 eV, or −17 for Cr 3d, Pa 6d and Se 4p. A shell may have gaps between its marks, so its centre is a mean and needn't be a level. Weight in a distant band can pull a mark far out, and the centre too.", "In reality the 5f states of Pa are much changed by spin–orbit coupling and by correlation, which are left out, so their figures are only a rough guide.", "Densities of states are of both spins, and are converged to about 5%, except beside narrow peaks and in dips. Those at the Fermi level are averaged over about 0.1 eV, so beside a steep edge they take in its tail.", "The rest of the states lies in shells that aren't named, such as most elements' outer s, or in no orbital, as between the atoms. Most metals' empty p shells aren't projected on, so their neighbours' counts and shares take in part of that weight.", "The d shell of Pa is wide enough to take in part of the neighbours' states, so its weight in the filled states and at the Fermi level can be too high.", "These states are calculated without spin–orbit coupling, which would split Se 4p.", "The remaining notes are on the crystal's structure and ground state.", "Few compounds of Pa have been made, so a missing competing phase is likelier than usual.", "A partly filled 5f shell has several states in r²SCAN, and a calculation can end in one that is up to 0.1 eV per atom above the lowest, with another gap and another ranking of the magnetic orders.", "r²SCAN puts the filled 5f levels of protactinium too high and the empty ones too low, which can close a gap, and then makes its magnetic order unreliable.", "Without a U, r²SCAN can turn an insulating sulfide or selenide with moments into a metal, as r²SCAN did GaV₄S₈ in our tests, though most such metals had no gap in HSE06 either.", "r²SCAN can give a metal moments that are too large, or that the real one lacks, and can choose the wrong order.", "r²SCAN puts the magnetic metals Cr, Fe and Co too low in energy beside many of their compounds, so this crystal's energy above the hull may be too high."], "caution": "The crystal's structure or ground state is in some doubt; see the notes after the results.", "structure": {"cell": {"a": 6.653, "b": 11.529, "c": 6.798, "beta": 108.93}, "sites": [["Li", "2a", 0, 0, 0], ["Li", "4g", 0, 0.3336, 0], ["Cr", "4h", 0, 0.1668, 0.5], ["Pa", "2d", 0, 0.5, 0.5], ["Se", "4i", 0.2305, 0, 0.7411], ["Se", "8j", 0.2449, 0.1748, 0.2599]], "relaxed_in": "r²SCAN", "starting_structure": "a calculated one from the Alexandria database"}, "values": {"filled_shells": {"Cr 3d": {"electrons_per_atom": 4.7, "centre_eV": -2.48, "lower_mark_eV": -4.5, "upper_mark_eV": -1.0}, "Pa 6d": {"electrons_per_atom": 2.7, "centre_eV": null, "lower_mark_eV": null, "upper_mark_eV": -2.7}, "Pa 5f": {"electrons_per_atom": 1.8, "centre_eV": -1.72, "lower_mark_eV": -3.8, "upper_mark_eV": -0.1}, "Se 4p": {"electrons_per_atom": 4.7, "centre_eV": -3.61, "lower_mark_eV": -5.2, "upper_mark_eV": -2.1}}, "states_at_the_fermi_level_per_eV_per_atom": 0.27, "mean_states_per_eV_per_atom_in_ranges_from_the_fermi_level": {"−1.5 to 0 eV": 0.13, "−0.3 to 0 eV": 0.48, "0 to 0.3 eV": 0.27, "0 to 1.5 eV": 0.91}, "shares_at_the_fermi_level_percent": {"Cr 3d": 40, "Pa 5f": 30, "Se 4p": 22, "Pa 6d": 2, "the rest": 6}, "states_at_the_fermi_level_per_eV_per_atom_of_its_element": {"Cr 3d": 0.66, "Pa 6d": 0.064, "Pa 5f": 0.97, "Se 4p": 0.12}}, "ground_state": {"method": "r²SCAN", "program": "our DFT code", "energy_above_hull_meV_per_atom": 18, "magnetic_order": "ferromagnetic", "kind_of_order_is_decided_in_this_method": false}, "notes_on_the_results": {"notes": ["Part of Pa 6d lies far down, among the s bands, which pull its lower mark down to −13.8 eV, and can pull its centre too, which comes out at −5.57 eV, so neither is given as a value.", "Within 1.5 eV of the Fermi level the density of states, per eV and atom and averaged over about 0.1 eV, is highest (1.86) at +1.30 eV. It stays above half of that from +0.68 to +1.43 eV. Unaveraged, it is under 0.002, as in a gap or a very light band, from about −1.32 to −0.42 eV.", "The remaining notes are on the crystal's structure and ground state.", "The ground state's moments on protactinium are the spins alone, without the orbital moments that spin–orbit coupling brings. The real moments on protactinium, and their order, may be quite different, or they may vanish.", "The magnetic order is undecided, since the lowest states are too close to rank with confidence."]}, "run_times": {"this_property": ["Our DFT code, r²SCAN single point with density of states (12 atoms, 294 k-points, 1,440-point k-mesh for the density of states, spin-polarised): 2.9 min on 16 vCPUs (Intel Xeon)."]}}